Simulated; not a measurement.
{"formula": "KAgSiAs2", "space_group": "Cmme", "property": "Bader charges", "method": {"name": "r²SCAN+rVV10, with Bader's analysis of the density", "program": "our DFT code", "known_error": "In our tests on over 100 crystals, our DFT code's and VASP's mean charges of an element differed by 0.01 e in the median, and by about 0.3 e at most, in perchlorates, where our DFT code's match a calculation with all the electrons."}, "notes": ["A Bader charge is not an oxidation state: in a salt it's usually smaller, and in an alloy it also counts how the atoms share the space.", "Our own script averages the atoms' charges, and gives any maximum of the density on a bond between two like atoms of a non-metal or metalloid to those atoms."], "caution": "The crystal's structure or ground state is in some doubt; see the notes after the results.", "structure": {"cell": {"a": 6.025, "b": 13.253, "c": 6.741}, "sites": [["K", "4g", 0, 0.25, 0.2674], ["Ag", "4c", 0, 0, 0], ["Si", "4b", 0.25, 0, 0.5], ["As", "8m", 0, 0.0998, 0.6877]], "relaxed_in": "r²SCAN+rVV10", "starting_structure": "a calculated one from the Alexandria database"}, "values": {"mean_charges_e": {"K": 0.83, "Ag": 0.0, "Si": 1.2, "As": -1.02}, "mean_basin_volumes_Å3": {"K": 24.2, "Ag": 26.9, "Si": 13.4, "As": 34.7}}, "ground_state": {"method": "r²SCAN+rVV10", "program": "our DFT code", "energy_above_hull_meV_per_atom": 75, "magnetic_order": "none"}, "notes_on_the_results": {"notes": ["The remaining notes are on the crystal's structure and ground state.", "At its size, the gap in r²SCAN+rVV10 is typically 20 to 40% too narrow, by our tests, and can be under half the real one."]}, "run_times": {"this_property": ["Our DFT code, r²SCAN+rVV10 single point with Bader charges (10 atoms, 144 k-points): 37 s on 4 vCPUs (Intel Xeon)."]}}